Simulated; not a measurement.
{"formula": "BaAl4O7", "space_group": "Pmn2_1", "property": "spin–orbit splittings at the band edges", "method": {"name": "r²SCAN with spin–orbit coupling", "program": "dft", "known_error": "In our tests on 11 semiconductors with no atom heavier than tellurium, r²SCAN's split-off energies were typically 5% under the measured ones (in Carrier and Wei, arXiv:cond-mat/0403409), while its gaps are usually too narrow, and its spin splittings have had only one test against measurement (Sakano et al., arXiv:1205.3005)."}, "notes": ["The bands, and so the gap, were made self-consistent with spin–orbit coupling, with no atom moved.", "Coordinates of k are in the reciprocal axes of the conventional cell.", "The remaining notes are on the crystal's structure and ground state.", "The gap in r²SCAN is typically 20 to 30% too narrow, by our tests."], "caution": "The crystal's structure or ground state is in some doubt; see the notes after the results.", "values": {"r²SCAN_gap_without_the_coupling_eV": 5.08, "r²SCAN_gap_with_the_coupling_eV": 5.08, "valence_top_at": "zone-boundary point k = (0.5, 0.5, 0.5)", "conduction_bottom_at": "Γ", "valence_spin_splitting_meV": 0, "valence_spin_splitting_coefficient_α_eV_Å": "under 0.05", "conduction_spin_splitting_meV": 0, "conduction_spin_splitting_coefficient_α_eV_Å": "under 0.05"}, "structure": {"cell": {"a": 12.823, "b": 5.151, "c": 4.902}, "sites": [["Ba", "2a", 0, 0.1774, 0], ["Al", "4b", 0.1188, 0.6794, 0.4802], ["Al", "4b", 0.2495, 0.1781, 0.4708], ["O", "2a", 0, 0.7966, 0.3668], ["O", "4b", 0.1324, 0.735, 0.8288], ["O", "4b", 0.1365, 0.3515, 0.4076], ["O", "4b", 0.2232, 0.8641, 0.3259]], "relaxed_in": "r²SCAN", "starting_structure": "a calculated one from the Alexandria database"}, "ground_state": {"method": "r²SCAN", "program": "dft", "energy_above_hull_meV_per_atom": 38, "magnetic_order": "none"}, "notes_on_the_results": {"notes": ["Without the coupling, neither edge is a threefold level that lies clear of the other bands, so no split-off energy is given.", "Spins at the valence edge: the band's two branches lie within 1 meV of each other. Near the zone-boundary point k = (0.5, 0.5, 0.5) they have no splitting that is linear in k, or one with a coefficient under 0.05 eV Å.", "Spins at the conduction edge: the band's two branches lie within 1 meV of each other. Near Γ they have no splitting that is linear in k, or one with a coefficient under 0.05 eV Å.", "The remaining notes are on the crystal's structure and ground state.", "Another structure of this formula, one built by analogy with a form of SrAl₄O₇, in space group C2/c, lies 21 meV per atom below the crystal."]}, "run_times": {"this_property": ["r²SCAN+SOC single point with band energies (24 atoms, 32 k-points, with a search for the band edges over many further k-points): 78 s on 16 vCPUs (AMD EPYC)."]}}